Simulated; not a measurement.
{"formula": "PdBe", "space_group": "Pm-3m", "property": "orbital make-up of the electronic states", "method": {"name": "r²SCAN, with Löwdin's projections of the states", "program": "our DFT code", "known_error": "In our tests on 61 crystals, our DFT code and VASP agreed within 0.05 eV on a centre and 1 point on a share nine times in ten, but another choice of orbitals often changes a share by 10 to 60% of itself, and typically moves a centre by 0.1 eV, or by 0.3 for an early metal's d and 0.7 for a metal's p."}, "notes": ["Our DFT code projects the states on free atoms' orbitals, made orthogonal by Löwdin's method, and our own script averages over energy, so counts and shares are approximate.", "A shell's centre is the mean energy of the middle 80% of its filled states, over all its element's atoms, and its marks are the means around their 10% and 90% points. Its count includes its share of the bonds, so a formally empty shell has one too.", "Energies are from the Fermi level, and states are counted down to −12 eV. A shell may have gaps between its marks, so its centre is a mean and needn't be a level. Weight in a distant band can pull a mark far out, and the centre too.", "Densities of states are of both spins, and are converged to about 5%, except beside narrow peaks and in dips. Those at the Fermi level are averaged over about 0.1 eV, so beside a steep edge they take in its tail."], "caution": "Some of these results are doubtful; see the notes after them.", "structure": {"cell": {"a": 2.812}, "sites": [["Pd", "1a", 0, 0, 0], ["Be", "1b", 0.5, 0.5, 0.5]], "relaxed_in": "r²SCAN", "starting_structure": "a measured one from the Crystallography Open Database"}, "values": {"filled_shells": {"Pd 4d": {"electrons_per_atom": 9.2, "centre_eV": -4.27, "lower_mark_eV": -6.4, "upper_mark_eV": -2.5}}, "states_at_the_fermi_level_per_eV_per_atom": 0.46, "mean_states_per_eV_per_atom_in_ranges_from_the_fermi_level": {"−1.5 to 0 eV": 0.17, "−0.3 to 0 eV": 0.28, "0 to 0.3 eV": 0.42, "0 to 1.5 eV": 0.32}, "shares_at_the_fermi_level_percent": {"Pd 4d": 49, "the rest": 51}, "states_at_the_fermi_level_per_eV_per_atom_of_its_element": {"Pd 4d": 0.46}}, "ground_state": {"method": "r²SCAN", "program": "our DFT code", "energy_above_hull_meV_per_atom": 0, "magnetic_order": "none"}, "notes_on_the_results": {"notes": ["Within 1.5 eV of the Fermi level the density of states, per eV and atom and averaged over about 0.1 eV, is highest (0.47) at +0.05 eV. Within 1.5 eV of the Fermi level it is lowest (0.12) at −1.00 eV.", "The rest of the states lies in shells that aren't named, such as most elements' outer s, or in no orbital, as between the atoms. At the Fermi level it is so large that the named shells are a poor description. Most metals' empty p shells aren't projected on, so their neighbours' counts and shares take in part of that weight."]}, "run_times": {"this_property": ["Our DFT code, r²SCAN single point with density of states (2 atoms, 13×13×13 k-mesh, 23×23×23 k-mesh for the density of states): 4 s on 4 vCPUs (AMD EPYC)."]}}